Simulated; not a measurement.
{"material": "amorphous SiO₂/largely crystalline HfO₂ with an oxide layer of 50% Nd and 50% U, at 3.6×10¹⁴ cations/cm²", "family": "thinner and thicker dipole layers between amorphous silica and largely crystalline hafnia", "design": {"dopant": "U", "codopant": "Nd", "share": 50, "cations": 4}, "added_cations_1e14_per_cm2": {"Nd": 1.81, "U": 1.81}, "method": "Learned potentials made this structure. NEP89 quenched the two films, and PET-MAD relaxed them, and then, with every mass set to 25 u, melted the middle of the stack at 5000 K, held it at 3200 K for 4.5 ps, cooled it to 1400 K in 9 ps and then to 100 K, and relaxed it. r²SCAN in our DFT code at 500 eV (PAW, Γ point, dipole correction) then relaxed it for up to 12 steps, towards 0.12 eV/Å. Atoms tagged 0 stayed where the potentials put them, and those tagged 2 moved as one body. The undoped stacks' and crystalline oxides' values were calculated beforehand in our DFT code, with the same PAW files. A threshold shift is the vacuum step of a blank, which is the same stack with a layer of HfO₂, less this stack's. The learned potential is poor for open 4f shells, so it melted La in place of Nd, and only the DFT relaxation tells the two apart. There Nd is trivalent, with its 4f electrons held in the core, so their levels are left out of the gap. The blank's layer has as many cations as this one. What HSE06 adds to the blank is taken from a blank with eight. No cell was tested for whether bonds still join the silica to the hafnia.", "check_against_measurements": "At this dose the method failed its check. With La, Al and Y, mean shifts from the blank were 0.165 V off, where predicting no shift gives 0.166, though the three came out in the measured order. From the stack with no layer, which wasn't the check's zero, they were 0.05 V off. The measured values were interpolated or scaled from other doses, and the other elements and quantities are unchecked at this one. No measured shift was compared for Nd. No measured shift was compared for U.", "limits": "There is no silicon channel, gate metal or fixed charge, and the layer was put at the interface by hand. The potentials have no explicit long-range electrostatics. PET-MAD's energies favour large dipoles more than r²SCAN's do, so it probably exaggerates differences between layers. The slab's free faces can set its gap. The melt's height is fixed by an assumed volume for each oxide, which the added thickness mostly repeats.", "note": "This is one small glass. Its step scatters from glass to glass by 0.6 to 1.2 V, depending on the layer, so only the mean of many is a prediction. A state's shares are as our DFT code divides it among the atoms, and another division would give other shares.", "caution": "Some of these results are doubtful; see the notes after them.", "zero_of_the_shifts": "The blank only adds HfO₂ to HfO₂, which should shift nothing, yet its vacuum step lies 0.21 ± 0.05 V from that of the stack with no layer, for an unknown cause. So the zero of these shifts is unsure by about that much, and those from the blank were mostly more negative than the measured ones.", "threshold_shift_of_all_cells_V": {"mean": -0.228, "standard_error": 0.063, "cells": 125, "mean_from_the_stack_with_no_layer": -0.016}, "r2SCAN": {"vacuum_step_hafnia_less_silica_eV": -0.257, "slab_gap_eV": 0.993, "highest_filled_state_shares": {"Si": 0.0, "O": 0.96, "Hf": 0.04, "Nd": 0.0, "U": 0.0}, "lowest_empty_state_shares": {"Si": 0.0, "O": 0.08, "Hf": 0.0, "Nd": 0.0, "U": 0.92}, "threshold_shift_V": -0.345, "largest_force_left_eV_per_angstrom": 0.091, "dopants": {"Nd": {"effective_coordination_number": 4.15, "oxygen_bond_angstrom": 2.291, "share_of_its_oxygens_on_Si": 0.67, "share_of_its_oxygens_on_Hf": 0.33}, "U": {"effective_coordination_number": 4.17, "oxygen_bond_angstrom": 2.007, "share_of_its_oxygens_on_Si": 0.2, "share_of_its_oxygens_on_Hf": 0.5}}, "Si_O_Si_bridges": 42, "oxygens_on_one_Si": 12, "O_O_bonds": 0}, "structure_from_the_learned_potentials": {"cell_angstrom": [10.5, 10.5, 28.0], "elements": "Si Si O O O O O Si O O Si O O O Si O O O Si O O Si Si O O O O Si O O O O Si O Si O Si O Si O O O O O Si O Si Si Si O O Si Si O O O O O O Si O O O O O Si O Si Si O Si O O O O Hf O Hf Hf Hf O O O O O O Hf Hf Hf O O O Hf Hf Hf O O O O O Hf O O O O Hf Hf O O Hf O Hf O O O Hf Hf O O O Hf Hf O O Hf O Hf Hf O Hf O Hf O O O O O O O O O O O O O O O O Nd Nd O O O O U O U", "tags": "0001110101000000110010010001101100011110110111111000000001011011000101102221221221121121121221121121222211112222121212121211112221221111111122221111111111111", "positions_angstrom": [[7.484, 8.54, 6.167], [7.099, 0.85, 6.155], [1.597, 6.34, 5.824], [6.928, 1.648, 11.649], [5.046, 4.138, 12.142], [7.889, 2.825, 9.701], [4.735, 9.194, 8.833], [1.642, 7.117, 13.834], [6.748, 2.186, 5.289], [9.627, 0.211, 11.744], [2.865, 2.581, 6.292], [6.34, 3.605, 7.4], [8.898, 7.745, 6.214], [1.711, 3.65, 5.855], [1.023, 4.974, 6.466], [5.766, 0.5, 7.055], [7.811, 8.896, 11.052], [8.186, 7.198, 17.961], [5.43, 6.338, 5.93], [4.28, 2.982, 5.652], [5.21, 2.323, 9.604], [6.027, 9.98, 8.306], [9.657, 0.68, 7.986], [9.938, 2.749, 11.49], [5.428, 6.012, 7.546], [2.886, 7.628, 7.781], [1.308, 4.886, 8.068], [4.562, 3.384, 13.534], [1.344, 6.359, 10.321], [9.919, 5.189, 6.274], [6.766, 0.329, 9.451], [8.862, 2.009, 13.757], [6.574, 5.019, 8.182], [10.076, 2.051, 8.78], [5.82, 3.424, 5.859], [2.768, 1.952, 10.435], [6.656, 1.822, 10.071], [4.506, 4.353, 14.796], [1.416, 7.833, 10.978], [6.456, 7.503, 5.501], [3.778, 4.428, 9.876], [9.89, 4.626, 9.771], [7.07, 8.876, 7.715], [2.077, 7.952, 12.43], [4.997, 5.093, 10.79], [6.323, 4.952, 9.786], [9.916, 1.526, 12.654], [6.126, 0.89, 12.832], [9.264, 9.53, 10.689], [3.097, 2.569, 7.891], [2.08, 8.963, 5.695], [1.762, 10.338, 6.526], [2.645, 7.499, 6.177], [8.332, 1.097, 7.175], [2.472, 10.2, 7.969], [7.482, 9.965, 5.355], [10.321, 6.966, 8.225], [2.445, 8.835, 10.156], [4.007, 6.961, 5.487], [0.459, 5.72, 9.143], [0.66, 5.924, 13.347], [2.395, 1.121, 5.771], [9.443, 10.063, 9.154], [5.624, 2.126, 13.773], [0.201, 0.15, 6.855], [9.241, 6.435, 7.104], [7.943, 5.784, 7.795], [9.485, 3.032, 9.922], [3.154, 8.936, 8.703], [10.41, 8.403, 10.933], [3.651, 2.834, 9.429], [5.884, 4.93, 5.203], [5.546, 4.194, 20.781], [5.548, 7.694, 20.774], [8.073, 0.7, 20.975], [2.508, 7.727, 18.225], [8.07, 7.699, 20.972], [4.289, 0.694, 22.358], [5.981, 0.775, 18.587], [9.539, 4.196, 22.37], [2.819, 7.691, 20.965], [8.64, 5.108, 15.156], [4.373, 6.989, 17.795], [0.299, 0.707, 20.777], [6.96, 10.415, 13.819], [1.517, 6.102, 19.198], [4.291, 4.192, 22.364], [0.504, 9.314, 16.19], [2.064, 1.895, 15.177], [5.579, 2.446, 22.738], [5.01, 6.654, 11.238], [0.295, 4.194, 20.787], [9.539, 7.697, 22.359], [3.836, 5.71, 16.114], [1.521, 4.32, 17.918], [3.14, 2.44, 22.793], [0.357, 8.055, 17.743], [6.288, 4.535, 17.016], [0.331, 9.449, 22.721], [7.498, 6.76, 12.756], [1.708, 9.445, 21.254], [0.297, 7.693, 20.776], [2.823, 0.697, 20.968], [3.14, 9.442, 22.779], [9.928, 5.002, 18.014], [2.714, 0.886, 18.271], [8.267, 4.38, 16.866], [9.202, 10.046, 15.869], [8.39, 5.952, 22.792], [9.543, 0.698, 22.361], [5.55, 0.704, 20.779], [1.703, 2.444, 21.267], [4.395, 2.055, 18.777], [5.579, 9.445, 22.726], [3.364, 10.386, 14.399], [6.955, 5.947, 21.263], [8.018, 0.974, 15.404], [8.071, 4.197, 20.984], [6.868, 2.558, 19.093], [3.141, 5.947, 22.79], [6.278, 7.642, 18.441], [6.958, 9.449, 21.262], [3.561, 1.344, 16.393], [1.418, 3.462, 16.098], [9.87, 6.836, 18.871], [8.547, 2.51, 16.519], [4.288, 7.692, 22.353], [1.703, 5.941, 21.266], [8.392, 9.448, 22.79], [5.37, 3.972, 18.688], [0.33, 5.949, 22.738], [6.955, 2.448, 21.269], [2.061, 9.544, 19.116], [1.731, 2.539, 18.975], [2.662, 8.836, 16.52], [0.749, 8.245, 14.593], [6.468, 5.806, 19.247], [6.837, 9.462, 19.149], [1.199, 0.65, 16.615], [5.196, 8.196, 13.871], [8.391, 2.447, 22.797], [5.579, 5.946, 22.73], [0.331, 2.444, 22.74], [2.82, 4.193, 20.981], [3.018, 6.68, 14.536], [5.071, 10.374, 12.088], [3.602, 4.371, 17.74], [6.35, 0.698, 16.568], [9.209, 4.997, 13.132], [2.745, 0.443, 12.041], [5.862, 8.54, 16.463], [2.034, 6.1, 16.834], [0.844, 1.276, 13.42], [4.403, 10.059, 18.042], [6.269, 8.174, 12.36], [3.15, 2.553, 13.465], [4.556, 9.799, 15.826]]}, "structure_after_r2SCAN": {"cell_angstrom": [10.5, 10.5, 28.0], "elements": "Si Si O O O O O Si O O Si O O O Si O O O Si O O Si Si O O O O Si O O O O Si O Si O Si O Si O O O O O Si O Si Si Si O O Si Si O O O O O O Si O O O O O Si O Si Si O Si O O O O Hf O Hf Hf Hf O O O O O O Hf Hf Hf O O O Hf Hf Hf O O O O O Hf O O O O Hf Hf O O Hf O Hf O O O Hf Hf O O O Hf Hf O O Hf O Hf Hf O Hf O Hf O O O O O O O O O O O O O O O O Nd Nd O O O O U O U", "tags": "0001110101000000110010010001101100011110110111111000000001011011000101102221221221121121121221121121222211112222121212121211112221221111111122221111111111111", "positions_angstrom": [[7.484, 8.54, 6.167], [7.099, 0.85, 6.155], [1.597, 6.34, 5.824], [6.79, 1.713, 11.591], [4.964, 4.028, 12.088], [7.848, 2.828, 9.625], [4.735, 9.194, 8.833], [1.511, 7.103, 13.806], [6.748, 2.186, 5.289], [9.322, 0.234, 11.61], [2.865, 2.581, 6.292], [6.34, 3.605, 7.4], [8.898, 7.745, 6.214], [1.711, 3.65, 5.855], [1.023, 4.974, 6.466], [5.766, 0.5, 7.055], [7.761, 8.749, 10.845], [7.744, 6.828, 17.612], [5.43, 6.338, 5.93], [4.28, 2.982, 5.652], [5.165, 2.305, 9.523], [6.027, 9.98, 8.306], [9.657, 0.68, 7.986], [9.818, 2.77, 11.461], [5.428, 6.012, 7.546], [2.886, 7.628, 7.781], [1.308, 4.886, 8.068], [4.377, 3.212, 13.401], [1.307, 6.353, 10.316], [9.919, 5.189, 6.274], [6.774, 0.33, 9.441], [8.725, 2.007, 13.686], [6.574, 5.019, 8.182], [10.076, 2.051, 8.78], [5.82, 3.424, 5.859], [2.709, 1.886, 10.375], [6.607, 1.843, 10.007], [4.079, 4.188, 14.612], [1.375, 7.823, 10.961], [6.456, 7.503, 5.501], [3.717, 4.395, 9.851], [9.848, 4.63, 9.732], [7.07, 8.876, 7.715], [2.0, 7.937, 12.416], [4.94, 5.023, 10.763], [6.286, 4.918, 9.775], [9.726, 1.488, 12.556], [5.983, 0.83, 12.676], [9.186, 9.492, 10.593], [3.097, 2.569, 7.891], [2.08, 8.963, 5.695], [1.762, 10.338, 6.526], [2.645, 7.499, 6.177], [8.332, 1.097, 7.175], [2.472, 10.2, 7.969], [7.482, 9.965, 5.355], [10.321, 6.966, 8.225], [2.435, 8.814, 10.151], [4.007, 6.961, 5.487], [0.441, 5.709, 9.133], [0.598, 5.865, 13.299], [2.395, 1.121, 5.771], [9.438, 10.012, 9.079], [5.498, 2.001, 13.73], [0.201, 0.15, 6.855], [9.241, 6.435, 7.104], [7.943, 5.784, 7.795], [9.431, 3.044, 9.879], [3.154, 8.936, 8.703], [10.403, 8.47, 10.914], [3.601, 2.797, 9.425], [5.884, 4.93, 5.203], [5.107, 3.97, 20.521], [5.109, 7.47, 20.514], [7.635, 0.476, 20.715], [2.041, 7.48, 18.064], [7.632, 7.474, 20.712], [3.85, 0.47, 22.098], [5.618, 0.558, 18.363], [9.1, 3.972, 22.11], [2.38, 7.467, 20.705], [8.202, 5.198, 14.968], [3.889, 6.755, 17.887], [-0.14, 0.483, 20.517], [6.895, 10.313, 13.54], [1.019, 5.869, 18.944], [3.852, 3.968, 22.104], [0.112, 9.223, 16.053], [1.822, 1.722, 14.944], [5.14, 2.222, 22.478], [4.965, 6.585, 11.209], [-0.144, 3.97, 20.527], [9.101, 7.473, 22.099], [3.642, 5.546, 16.018], [1.087, 4.131, 17.599], [2.701, 2.216, 22.533], [-0.115, 7.854, 17.505], [5.617, 4.735, 16.735], [-0.108, 9.225, 22.461], [7.529, 6.693, 12.544], [1.269, 9.221, 20.994], [-0.142, 7.469, 20.516], [2.384, 0.473, 20.708], [2.702, 9.218, 22.519], [9.508, 4.822, 17.706], [2.296, 0.7, 18.086], [7.687, 4.579, 16.665], [8.89, 10.132, 15.742], [7.951, 5.728, 22.532], [9.104, 0.474, 22.102], [5.111, 0.48, 20.519], [1.265, 2.22, 21.007], [4.005, 1.826, 18.53], [5.14, 9.221, 22.466], [3.044, 10.146, 14.179], [6.517, 5.722, 21.003], [7.637, 0.997, 15.238], [7.632, 3.973, 20.724], [6.436, 2.375, 18.805], [2.702, 5.723, 22.53], [5.838, 7.38, 18.217], [6.519, 9.225, 21.002], [3.288, 1.102, 16.18], [1.066, 3.274, 15.781], [9.428, 6.611, 18.629], [7.803, 2.659, 16.274], [3.849, 7.467, 22.093], [1.264, 5.717, 21.006], [7.953, 9.224, 22.53], [4.931, 3.768, 18.465], [-0.109, 5.725, 22.478], [6.516, 2.224, 21.009], [1.608, 9.355, 18.866], [1.306, 2.343, 18.698], [2.274, 8.701, 16.395], [0.481, 8.196, 14.455], [6.154, 5.527, 19.002], [6.442, 9.207, 18.881], [0.912, 0.528, 16.403], [5.162, 8.071, 13.623], [7.953, 2.223, 22.537], [5.14, 5.722, 22.47], [-0.108, 2.22, 22.48], [2.381, 3.969, 20.721], [2.914, 6.781, 14.538], [4.921, 10.36, 11.915], [3.171, 4.135, 17.536], [5.991, 0.354, 16.339], [9.129, 4.948, 13.077], [2.622, 0.31, 11.921], [5.291, 8.047, 16.261], [1.715, 5.908, 16.607], [0.668, 1.124, 13.223], [4.034, 9.826, 17.84], [6.267, 8.108, 12.193], [3.032, 2.294, 13.246], [4.118, 9.56, 15.719]]}, "notes_on_the_results": {"known_limit": "Where our DFT code holds a lanthanide's 4f shell in the core, it uses pslibrary's PAW files with an added f projector. That projector was set by agreement with VASP, so a repeat in VASP isn't wholly independent. "}, "run_times": ["melt and quench of 2 cells with the learned potential PET-MAD, 64 runs (157 atoms): 1,991 to 5,179 s each on 4 vCPUs (AMD EPYC, Intel Xeon).", "r²SCAN relaxation in our DFT code, 126 runs (157 atoms): 367 to 2,082 s each on 16 vCPUs (AMD EPYC, Intel Xeon).", "HSE06 single point in our DFT code, 4 runs (157 atoms): 545 to 947 s each on 16 vCPUs (AMD EPYC)."]}